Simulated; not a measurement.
{"material": "amorphous SiO₂/largely crystalline HfO₂ with an oxide layer of 50% Mo and 50% Pm", "family": "dipole layers between amorphous silica and largely crystalline hafnia", "design": {"dopant": "Mo", "codopant": "Pm", "share": 50}, "added_cations_1e14_per_cm2": {"Mo": 3.63, "Pm": 3.63}, "method": "Learned potentials made this structure. NEP89 quenched the two films, and PET-MAD relaxed them, and then, with every mass set to 25 u, melted the middle of the stack at 5000 K, held it at 3200 K for 4.5 ps, cooled it to 1400 K in 9 ps and then to 100 K, and relaxed it. r²SCAN in our DFT code at 500 eV (PAW, Γ point, dipole correction) then relaxed it for up to 12 steps, towards 0.12 eV/Å. Atoms tagged 0 stayed where the potentials put them, and those tagged 2 moved as one body. The undoped stacks' and crystalline oxides' values were calculated beforehand in our DFT code, with the same PAW files. A threshold shift is the vacuum step of a blank, which is the same stack with a layer of HfO₂, less this stack's. The learned potential is poor for open 4f shells, so it melted La in place of Pm, and only the DFT relaxation tells the two apart. There Pm is trivalent, with its 4f electrons held in the core, so their levels are left out of the gap.", "check_against_measurements": "This method missed its check: for six elements, differences between mean shifts were 0.32 V off, where 0.25 was allowed and predicting no change gives 0.44. That supports a large change's direction, and not its size. The other quantities are unchecked. No measured shift was compared for Mo. No measured shift was compared for Pm.", "limits": "There is no silicon channel, gate metal or fixed charge, and the layer was put at the interface by hand. The potentials have no explicit long-range electrostatics. PET-MAD's energies favour large dipoles more than r²SCAN's do, so it probably exaggerates differences between layers. The slab's free faces can set its gap. The melt's height is fixed by an assumed volume for each oxide, which the added thickness mostly repeats.", "note": "This is one small glass. Its step scatters from glass to glass by 0.6 to 1.2 V, depending on the layer, so only the mean of many is a prediction. A state's shares are as our DFT code divides it among the atoms, and another division would give other shares.", "caution": "Some of these results are doubtful; see the notes after them.", "zero_of_the_shifts": "The blank only adds HfO₂ to HfO₂, which should shift nothing, yet its vacuum step lies 0.26 ± 0.05 V from that of the stack with no layer, for an unknown cause. So the zero of these shifts is unsure by about that much, and those from the blank were mostly more negative than the measured ones.", "threshold_shift_of_all_cells_V": {"mean": -0.366, "standard_error": 0.074, "cells": 124, "mean_from_the_stack_with_no_layer": -0.095}, "r2SCAN": {"vacuum_step_hafnia_less_silica_eV": -1.28, "slab_gap_eV": 2.215, "highest_filled_state_shares": {"Si": 0.0, "O": 0.94, "Hf": 0.05, "Pm": 0.0, "Mo": 0.0}, "lowest_empty_state_shares": {"Si": 0.0, "O": 0.37, "Hf": 0.02, "Pm": 0.03, "Mo": 0.58}, "threshold_shift_V": -0.093, "largest_force_left_eV_per_angstrom": 0.108, "dopants": {"Mo": {"effective_coordination_number": 4.19, "oxygen_bond_angstrom": 1.801, "share_of_its_oxygens_on_Si": 0.18, "share_of_its_oxygens_on_Hf": 0.35}, "Pm": {"effective_coordination_number": 6.03, "oxygen_bond_angstrom": 2.396, "share_of_its_oxygens_on_Si": 0.27, "share_of_its_oxygens_on_Hf": 0.45}}, "Si_O_Si_bridges": 43, "oxygens_on_one_Si": 10, "O_O_bonds": 0}, "structure_from_the_learned_potentials": {"cell_angstrom": [10.5, 10.5, 30.0], "elements": "Si Si Si O Si O Si O O O O Si Si Si Si O O Si O Si Si O O Si O Si O O Si O O Si O Si O Si Si O Si Si Si O O O O O O O O Si O O O O Si O O O O O O O O O O O O O O O O O O Hf Hf O O O O O O O O O Hf O O O O O O O O Hf O O O Hf O Hf O O Hf O Hf Hf Hf O O O Hf O O Hf Hf O O Hf O O Hf Hf O O O Hf Hf O O Hf Hf O Hf O O O O Hf Hf O O Hf O O Pm O O O Pm O O Pm Mo O Mo O Pm O O O O Mo O O O O O Mo O O", "tags": "10111100011101110101110110100110100001000111000001010100100100000101011121111211211122212221211122121122112222222211222211212111121121211212122111111111111111111111111111", "positions_angstrom": [[2.921, 7.098, 11.17], [4.583, 10.281, 6.151], [5.594, 6.134, 11.097], [0.942, 0.423, 11.197], [9.552, 9.106, 13.342], [8.417, 3.884, 10.112], [7.96, 3.932, 8.537], [3.571, 0.845, 5.393], [2.392, 4.998, 7.655], [2.206, 3.85, 13.24], [5.919, 6.872, 9.706], [8.435, 6.555, 11.992], [2.43, 1.911, 5.91], [2.455, 10.328, 11.151], [4.498, 3.25, 10.417], [3.106, 0.565, 9.865], [4.439, 0.126, 7.754], [1.859, 4.367, 11.736], [9.932, 1.533, 7.41], [9.337, 3.76, 11.477], [10.008, 10.339, 10.72], [4.368, 6.853, 11.889], [4.771, 2.489, 8.932], [3.794, 9.944, 18.24], [5.419, 4.545, 10.767], [3.667, 1.329, 8.556], [3.197, 6.542, 9.671], [2.744, 3.464, 5.482], [8.448, 7.494, 6.708], [8.795, 7.649, 13.124], [3.228, 0.261, 12.516], [3.612, 7.319, 6.438], [8.111, 8.014, 16.635], [7.721, 10.218, 5.97], [0.664, 5.128, 5.79], [2.115, 6.365, 8.487], [6.062, 6.389, 8.177], [8.987, 2.588, 12.482], [2.249, 4.91, 6.03], [8.604, 1.15, 8.263], [9.87, 1.815, 5.806], [2.968, 3.741, 10.69], [10.453, 8.984, 9.945], [8.906, 6.961, 10.502], [9.361, 3.34, 5.468], [0.924, 1.578, 5.341], [7.606, 2.42, 8.078], [9.434, 7.773, 7.986], [8.337, 8.736, 5.668], [9.992, 7.534, 9.444], [4.711, 6.505, 7.317], [4.858, 2.048, 11.44], [7.852, 10.403, 7.582], [9.138, 9.961, 12.02], [9.651, 4.77, 6.212], [9.295, 4.494, 7.785], [0.695, 6.473, 9.248], [6.132, 10.405, 5.624], [3.072, 6.178, 5.382], [9.001, 5.113, 12.375], [4.128, 8.732, 5.852], [7.008, 7.414, 7.402], [8.808, 6.131, 5.878], [6.715, 4.896, 8.166], [2.352, 7.602, 7.448], [0.603, 9.043, 13.627], [8.712, 0.802, 5.226], [2.527, 8.672, 11.146], [2.51, 1.845, 7.537], [9.108, 0.798, 9.765], [6.812, 6.439, 12.124], [0.434, 3.883, 11.145], [8.627, 1.72, 24.7], [0.349, 7.082, 20.637], [5.77, 10.499, 20.517], [0.012, 4.268, 14.656], [4.768, 1.606, 21.187], [8.597, 3.471, 22.746], [7.16, 5.282, 17.864], [0.337, 0.144, 19.44], [0.942, 8.706, 24.774], [4.672, 8.86, 21.064], [7.216, 4.879, 20.586], [9.079, 7.13, 19.624], [4.751, 5.208, 23.23], [8.63, 8.712, 24.71], [8.594, 10.459, 22.754], [10.216, 5.211, 21.107], [5.871, 3.462, 22.934], [3.381, 1.713, 24.712], [8.6, 6.97, 22.744], [4.051, 5.882, 18.312], [0.627, 6.964, 22.944], [3.862, 6.803, 16.495], [9.734, 1.693, 21.204], [9.484, 3.405, 19.013], [3.382, 8.703, 24.7], [7.341, 6.961, 24.326], [2.05, 1.713, 21.27], [10.007, 5.216, 23.231], [4.537, 0.864, 14.671], [6.397, 2.696, 16.134], [7.335, 3.466, 24.326], [3.348, 6.942, 22.752], [7.508, 7.063, 20.748], [1.676, 10.352, 20.949], [10.007, 8.711, 23.243], [3.341, 10.465, 22.755], [3.342, 3.452, 22.746], [3.38, 5.199, 24.706], [10.007, 1.714, 23.238], [0.94, 1.714, 24.768], [0.937, 5.214, 24.764], [7.338, 10.463, 24.334], [3.69, 7.15, 20.069], [4.21, 5.141, 20.892], [0.619, 3.464, 22.948], [2.092, 10.46, 24.344], [6.191, 8.709, 24.758], [0.62, 10.461, 22.96], [5.599, 4.894, 19.176], [3.379, 3.072, 20.618], [6.186, 5.212, 24.755], [6.798, 10.293, 16.062], [8.627, 5.22, 24.697], [0.504, 4.654, 18.692], [5.47, 1.126, 16.512], [8.668, 9.667, 14.588], [0.133, 9.941, 16.472], [2.09, 6.956, 24.337], [8.978, 10.493, 20.33], [10.147, 8.963, 21.217], [4.75, 1.713, 23.236], [7.386, 1.408, 20.287], [6.188, 1.719, 24.759], [4.755, 3.14, 19.074], [9.112, 1.536, 16.171], [4.758, 8.707, 23.233], [8.419, 3.183, 20.628], [5.866, 10.463, 22.95], [8.549, 10.308, 18.223], [2.091, 3.46, 24.335], [5.873, 6.958, 22.935], [2.097, 8.293, 20.745], [1.267, 1.546, 17.838], [2.959, 0.15, 19.402], [1.9, 2.111, 15.319], [5.797, 6.958, 19.798], [2.321, 10.074, 14.697], [6.485, 2.009, 13.413], [2.756, 5.302, 15.566], [6.392, 8.348, 14.658], [8.893, 10.322, 16.471], [8.049, 5.598, 15.177], [8.228, 6.243, 16.796], [3.785, 8.393, 15.254], [8.202, 3.214, 14.567], [1.6, 6.27, 19.333], [1.889, 6.022, 11.823], [7.374, 9.166, 20.67], [9.877, 5.844, 17.283], [5.187, 0.98, 12.931], [5.693, 6.696, 15.999], [1.064, 3.802, 16.966], [3.636, 8.338, 18.171], [1.895, 3.371, 19.294], [3.372, 0.322, 16.931], [1.633, 3.888, 15.098], [5.35, 10.472, 18.493], [5.936, 9.942, 12.657]]}, "structure_after_r2SCAN": {"cell_angstrom": [10.5, 10.5, 30.0], "elements": "Si Si Si O Si O Si O O O O Si Si Si Si O O Si O Si Si O O Si O Si O O Si O O Si O Si O Si Si O Si Si Si O O O O O O O O Si O O O O Si O O O O O O O O O O O O O O O O O O Hf Hf O O O O O O O O O Hf O O O O O O O O Hf O O O Hf O Hf O O Hf O Hf Hf Hf O O O Hf O O Hf Hf O O Hf O O Hf Hf O O O Hf Hf O O Hf Hf O Hf O O O O Hf Hf O O Hf O O Pm O O O Pm O O Pm Mo O Mo O Pm O O O O Mo O O O O O Mo O O", "tags": "10111100011101110101110110100110100001000111000001010100100100000101011121111211211122212221211122121122112222222211222211212111121121211212122111111111111111111111111111", "positions_angstrom": [[2.918, 7.094, 11.16], [4.583, 10.281, 6.151], [5.604, 6.145, 11.102], [0.929, 0.42, 11.168], [9.57, 9.079, 13.318], [8.401, 3.875, 10.101], [7.96, 3.932, 8.537], [3.571, 0.845, 5.393], [2.392, 4.998, 7.655], [2.193, 3.791, 13.153], [5.913, 6.875, 9.701], [8.449, 6.53, 11.999], [2.43, 1.911, 5.91], [2.44, 10.32, 11.14], [4.502, 3.263, 10.409], [3.108, 0.556, 9.86], [4.439, 0.126, 7.754], [1.852, 4.358, 11.671], [9.932, 1.533, 7.41], [9.342, 3.733, 11.444], [10.0, 10.324, 10.704], [4.362, 6.847, 11.88], [4.771, 2.489, 8.932], [3.669, 9.966, 18.082], [5.43, 4.55, 10.785], [3.667, 1.329, 8.556], [3.2, 6.541, 9.662], [2.744, 3.464, 5.482], [8.448, 7.494, 6.708], [8.896, 7.586, 13.131], [3.188, 0.255, 12.51], [3.612, 7.319, 6.438], [7.983, 7.93, 16.392], [7.721, 10.218, 5.97], [0.664, 5.128, 5.79], [2.115, 6.365, 8.487], [6.062, 6.389, 8.177], [9.022, 2.532, 12.418], [2.249, 4.91, 6.03], [8.604, 1.15, 8.263], [9.87, 1.815, 5.806], [2.969, 3.761, 10.622], [10.455, 8.975, 9.927], [8.917, 6.935, 10.504], [9.361, 3.34, 5.468], [0.924, 1.578, 5.341], [7.606, 2.42, 8.078], [9.434, 7.773, 7.986], [8.337, 8.736, 5.668], [9.99, 7.523, 9.444], [4.711, 6.505, 7.317], [4.841, 2.073, 11.455], [7.852, 10.403, 7.582], [9.129, 9.908, 11.989], [9.651, 4.77, 6.212], [9.295, 4.494, 7.785], [0.695, 6.467, 9.239], [6.132, 10.405, 5.624], [3.072, 6.178, 5.382], [8.959, 5.059, 12.355], [4.128, 8.732, 5.852], [7.008, 7.414, 7.402], [8.808, 6.131, 5.878], [6.715, 4.896, 8.166], [2.352, 7.602, 7.448], [0.614, 9.11, 13.638], [8.712, 0.802, 5.226], [2.514, 8.664, 11.122], [2.51, 1.845, 7.537], [9.1, 0.789, 9.759], [6.822, 6.482, 12.116], [0.424, 3.898, 11.077], [8.472, 1.739, 24.524], [0.205, 7.098, 20.44], [5.649, 10.498, 20.382], [-0.061, 4.19, 14.508], [4.64, 1.623, 21.013], [8.441, 3.49, 22.569], [7.021, 5.283, 17.731], [0.204, 0.24, 19.254], [0.787, 8.725, 24.597], [4.52, 8.878, 20.888], [7.05, 4.888, 20.436], [8.927, 7.153, 19.462], [4.596, 5.228, 23.054], [8.475, 8.732, 24.533], [8.439, 10.479, 22.577], [10.071, 5.238, 20.942], [5.716, 3.481, 22.757], [3.226, 1.732, 24.536], [8.444, 6.99, 22.568], [3.929, 5.902, 18.104], [0.471, 6.984, 22.768], [3.782, 6.822, 16.294], [9.573, 1.71, 21.031], [9.298, 3.444, 18.853], [3.227, 8.723, 24.524], [7.185, 6.981, 24.15], [1.916, 1.721, 21.147], [9.852, 5.236, 23.055], [4.464, 1.049, 14.602], [6.422, 2.715, 16.019], [7.18, 3.485, 24.15], [3.192, 6.961, 22.576], [7.352, 7.063, 20.58], [1.52, 10.374, 20.772], [9.852, 8.731, 23.067], [3.186, 10.484, 22.579], [3.187, 3.472, 22.57], [3.225, 5.219, 24.53], [9.852, 1.733, 23.062], [0.785, 1.734, 24.592], [0.782, 5.234, 24.588], [7.183, 10.483, 24.158], [3.541, 7.16, 19.876], [4.043, 5.134, 20.697], [0.464, 3.483, 22.771], [1.936, 10.479, 24.167], [6.036, 8.729, 24.581], [0.465, 10.481, 22.784], [5.443, 4.898, 19.001], [3.233, 3.059, 20.444], [6.031, 5.232, 24.579], [6.698, 10.333, 15.952], [8.472, 5.24, 24.521], [0.37, 4.606, 18.528], [5.428, 1.21, 16.448], [8.619, 9.663, 14.516], [0.119, 10.059, 16.377], [1.935, 6.975, 24.161], [8.849, 10.505, 20.124], [10.027, 9.005, 21.028], [4.595, 1.733, 23.06], [7.247, 1.404, 20.074], [6.033, 1.738, 24.583], [4.613, 3.131, 18.86], [9.006, 1.578, 16.046], [4.603, 8.727, 23.057], [8.248, 3.18, 20.455], [5.711, 10.482, 22.773], [8.434, 10.237, 18.052], [1.936, 3.479, 24.158], [5.717, 6.978, 22.759], [1.952, 8.312, 20.541], [1.258, 1.517, 17.654], [2.8, 0.189, 19.214], [1.816, 2.044, 15.199], [5.642, 6.966, 19.634], [2.335, 10.167, 14.617], [6.591, 1.873, 13.363], [2.625, 5.296, 15.432], [6.296, 8.432, 14.658], [8.86, 10.357, 16.325], [7.927, 5.405, 15.041], [8.09, 6.162, 16.609], [3.825, 8.51, 15.145], [8.202, 3.172, 14.453], [1.453, 6.24, 19.161], [1.887, 6.01, 11.803], [7.245, 9.168, 20.52], [9.74, 5.791, 17.122], [5.196, 0.973, 12.914], [5.597, 6.648, 15.811], [0.951, 3.721, 16.828], [3.502, 8.362, 18.006], [1.743, 3.302, 19.131], [3.256, 0.363, 16.781], [1.554, 3.836, 14.978], [5.219, 10.471, 18.362], [5.817, 9.858, 12.707]]}, "notes_on_the_results": {"known_limit": "Where our DFT code holds a lanthanide's 4f shell in the core, it uses pslibrary's PAW files with an added f projector. That projector was set by agreement with VASP, so a repeat in VASP isn't wholly independent. "}, "run_times": ["melt and quench of 2 cells with the learned potential PET-MAD, 64 runs (170 atoms): 2,472 to 7,018 s each on 4 vCPUs (AMD EPYC, Intel Xeon).", "r²SCAN relaxation in our DFT code, 126 runs (170 atoms): 130 to 1,284 s each on 16 vCPUs (AMD EPYC, Intel Xeon).", "HSE06 single point in our DFT code, 4 runs (170 atoms): 498 to 1,972 s each on 16 vCPUs (AMD EPYC, Intel Xeon)."]}